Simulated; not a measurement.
{"formula": "Hf4C2N", "space_group": "C2/m", "property": "orbital make-up of the electronic states", "method": {"name": "r²SCAN, with Löwdin's projections of the states", "program": "our DFT code", "known_error": "In our tests on 61 crystals, our DFT code and VASP agreed within 0.05 eV on a centre and 1 point on a share nine times in ten, but another choice of orbitals often changes a share by 10 to 60% of itself, and typically moves a centre by 0.1 eV, or by 0.3 for an early metal's d and 0.7 for a metal's p."}, "notes": ["Our DFT code projects the states on free atoms' orbitals, made orthogonal by Löwdin's method, and our own script averages over energy, so counts and shares are approximate.", "A shell's centre is the mean energy of the middle 80% of its filled states, over all its element's atoms, and its marks are the means around their 10% and 90% points. Its count includes its share of the bonds, so a formally empty shell has one too.", "What a shell has below the lowest energy that is counted, as in the 2s bands of N, O and F, is left out, so its count can be short.", "Energies are from the Fermi level, and states are counted down to −12 eV. A shell may have gaps between its marks, so its centre is a mean and needn't be a level. Weight in a distant band can pull a mark far out, and the centre too.", "Densities of states are of both spins, and are converged to about 5%, except beside narrow peaks and in dips. Those at the Fermi level are averaged over about 0.1 eV, so beside a steep edge they take in its tail.", "The rest of the states lies in shells that aren't named, such as most elements' outer s, or in no orbital, as between the atoms. Most metals' empty p shells aren't projected on, so their neighbours' counts and shares take in part of that weight.", "These states are calculated without spin–orbit coupling, which would split Hf 5d."], "values": {"filled_shells": {"Hf 5d": {"electrons_per_atom": 2.8, "centre_eV": -2.97, "lower_mark_eV": -7.9, "upper_mark_eV": -0.5}, "C 2p": {"electrons_per_atom": 3.3, "centre_eV": -3.33, "lower_mark_eV": -5.3, "upper_mark_eV": -2.0}, "N 2p": {"electrons_per_atom": 4.1, "centre_eV": -4.61, "lower_mark_eV": -6.1, "upper_mark_eV": -2.5}}, "states_at_the_fermi_level_per_eV_per_atom": 0.31, "mean_states_per_eV_per_atom_in_ranges_from_the_fermi_level": {"−1.5 to 0 eV": 0.46, "−0.3 to 0 eV": 0.35, "0 to 0.3 eV": 0.26, "0 to 1.5 eV": 0.27}, "shares_at_the_fermi_level_percent": {"Hf 5d": 79, "C 2p": 8, "N 2p": 6, "the rest": 8}, "states_at_the_fermi_level_per_eV_per_atom_of_its_element": {"Hf 5d": 0.43, "C 2p": 0.086, "N 2p": 0.12}}, "structure": {"cell": {"a": 12.046, "b": 3.249, "c": 5.581, "beta": 117.21}, "sites": [["Hf", "4i", 0.1301, 0, 0.8066], ["Hf", "4i", 0.3715, 0, 0.7117], ["C", "4i", 0.2598, 0, 0.2581], ["N", "2a", 0, 0, 0]], "relaxed_in": "r²SCAN", "starting_structure": "a calculated one from the Alexandria database"}, "ground_state": {"method": "r²SCAN", "program": "our DFT code", "energy_above_hull_meV_per_atom": 96, "magnetic_order": "none"}, "notes_on_the_results": {"notes": ["Within 1.5 eV of the Fermi level the density of states, per eV and atom and averaged over about 0.1 eV, is highest (0.75) at −0.95 eV. It stays above half of that from −1.38 to −0.28 eV. Within 1.5 eV of the Fermi level it is lowest (0.19) at +0.35 eV."]}, "run_times": {"this_property": ["Our DFT code, r²SCAN single point with density of states (7 atoms, 847 k-points, 5,733-point k-mesh for the density of states): 50 s on 16 vCPUs (AMD EPYC)."]}}